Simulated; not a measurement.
{"formula": "InF3", "space_group": "R-3c", "property": "relaxed structure and ground state", "method": {"name": "PBEsol", "program": "dft", "in_general": "The crystal is relaxed with density functional theory in a plane-wave PAW code, using PBEsol, a GGA functional, with spin. DFT starts from a learned potential's guess (PET-MAD or PET-OMat) where that lies near the starting structure, and from the starting structure too where the guess goes far. A few collinear magnetic orders are tried wherever a moment survives, and the relaxation keeps the starting symmetry unless such an order lowers it. All this is at 0 K, for perfectly ordered crystals, without zero-point energy, spin–orbit coupling, a Hubbard U or long-range dispersion forces."}, "structure": {"cell": {"a": 5.398, "c": 14.495}, "sites": [["In", "6b", 0, 0, 0], ["F", "18e", 0.3771, 0, 0.25]], "relaxed_in": "PBEsol", "starting_structure": "a measured one from the Crystallography Open Database", "before_relaxation": {"space_group": "R-3c", "cell": {"a": 5.41, "c": 14.377}, "sites": [["In", "6b", 0, 0, 0], ["F", "18e", 0.3916, 0, 0.25]]}}, "values": {"volume_Å3_per_atom": 15.24, "density_g_per_cm3": 4.68, "formation_energy_eV_per_atom": -2.495, "band_gap_eV": 4.17, "least_direct_gap_eV": 4.22, "magnetic_order": "none"}, "measured": ["Measured at an unlisted temperature: a = 5.410 Å and c = 14.377 Å (Hoppe and Kissel, Journal of Fluorine Chemistry 24, 327, 1984; COD 1535574). The relaxed volume is 0.4% larger. In the measured cell, the relaxed fractional coordinates put every atom within 0.08 Å of its measured place."], "notes_on_the_results": {"notes": ["Relaxed InF₃: space group R-3c, 8 atoms in the primitive cell, 15.24 Å³ per atom, 4.68 g/cm³", "Neighbours: In has 6 F at 2.08 Å [InF₆ octahedron]. F has 2 In at 2.08 Å (143° apart). The shortest In–In distance is 3.94 Å.", "DFT ends in this structure both from the starting structure and from a learned potential's guess.", "Formation energy: −2.495 eV per atom, from tetragonal In (space group I4/mmm) and F₂ molecules.", "Magnetism: no moments survive from a start with parallel spins.", "Band gap (PBEsol): 4.17 eV, indirect, from the zone-boundary point k = (0, 0.5, 1) to Γ. The least direct gap is 4.22 eV, at Γ. Here k is in the reciprocal axes of the conventional cell."]}, "run_times": {"this_calculation": ["PBEsol single point, 3 runs (8 atoms): from 2 s (7×7×7 k-mesh) to 3 s (108 k-points, spin-polarised) on 4 vCPUs (AMD EPYC), summing to 8 s.", "PBEsol relaxation, 2 runs (8 atoms): 3 s (4×4×4 k-mesh, 4 steps) and 5 s (108 k-points, 6 steps) on 4 vCPUs (AMD EPYC).", "PBEsol single point with band energies, 2 runs (8 atoms, 108 k-points): 1 s (bands at 9 k-points) and 2 s (bands at 61 k-points) on 4 vCPUs (AMD EPYC).", "Together these used 76 vCPU-seconds."]}}